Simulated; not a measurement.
{"material": "I4/mmm NbGa₃(101) on P-3m1 TiSe₂(0001)", "family": "joints between two conductors", "design": {"substrate": "TiSe2", "film": "NbGa3", "fit": 1}, "method": "One abrupt interface between two stoichiometric slabs in vacuum, at 0 K, with the film strained to the substrate. Indices are on the axes of each space group's standard setting. Each crystal was relaxed beforehand in r²SCAN+rVV10 in VASP. The learned potential PET-MAD ranked its faces and endings, and with D3 chose the arrangement, and but for magnetic metals and some other magnets set the film's thinning and inner displacements and each slab's far face, which DFT holds as they are. r²SCAN+rVV10 in our DFT code (PAW, 480 eV, dipole correction) relaxed up to 6 Å on each side of the interface, and the same atoms of each slab alone, for up to three pairs of endings. The values are those of the pair with the highest work of separation less the cost of its two cuts, which is the potential's less what the bare slabs gain in DFT.", "check_against_measurements": {"summary": "The works were compared with published values for 30 pairs. The 6 pairs of solid elements, whose values rest on estimated surface energies, were 0.27 J/m² off (root mean square), but the 24 of a metal on a carbide, nitride or boride, mostly measured as liquid drops and then raised by 28% (the median by which the solid metals' calculated surface energies exceed their liquids' measured surface tensions), were 1.3 J/m² too high on average, and their differences hardly beat predicting none (1.15 against 1.26 J/m²). The work functions of 41 faces, nearly all of elements, were 0.31 eV off, and 0.11 eV too low on average. Works between other compounds, and the distance, are unchecked. About a fifth of the library was added after this comparison: most of its magnets, ordered alloys and semimetals, every crystal of over 24 atoms, and those with Pr, Nd or a noble gas.", "properties": {"work of separation": {"bar": "missed, with an error in a change of 1.18 J/m², against a bar of 0.45 and 1.44 for predicting no change", "least_change_taken_as_resolved": "1.45 J/m²"}, "contact potential": {"bar": "missed, with an error in a change of 0.41 eV, against a bar of 0.30 and 0.82 for predicting no change", "least_change_taken_as_resolved": "0.45 eV"}}}, "warnings": ["Nothing tests how far the two crystals would react in time, or whether this interface could be grown. Other faces, endings or oxygen contents can give very different values."], "caution": "Some of these results are doubtful; see the notes after them.", "substrate": {"formula": "TiSe2", "space_group": "P-3m1", "lattice_lengths_A": [3.546, 3.546, 6.074], "face": "(0001)", "cells_in_the_ending": 1, "outer_planes_before_relaxing": "Se, Ti at 1.5 Å", "on_the_relaxed_bare_face": "each element's outermost atom lies at a depth of 0.0 Å for Se and 1.5 Å for Ti", "bare_work_function_eV": 5.51}, "film": {"formula": "NbGa3", "space_group": "I4/mmm", "lattice_lengths_A": [3.779, 3.779, 8.69], "face": "(101)", "cells_in_the_ending": 1, "outer_planes_before_relaxing": "Ga, Nb at 0.9 Å, Ga at 1.7 Å, Ga at 2.6 Å", "on_the_relaxed_bare_face": "each element's outermost atom lies at a depth of 0.0 Å for Ga and 0.9 Å for Nb", "note": "The lattice lengths are the unstrained crystal's, and the bare levels the strained film's.", "bare_work_function_eV": 4.6}, "fit": "5 cells of NbGa₃(101) on 8 of TiSe₂(0001), with [1-3-1] along [11-20], in 87.1 Å² and 128 atoms; the film is strained by +1.6% and −4.2% in the plane and +1.2% along its normal", "values": {"work_of_separation_J_per_m2": 1.02, "shortest_distance_across_A": 2.4, "contact_potential_eV": -0.9}, "standard_errors": {}, "definitions": {"work_of_separation_J_per_m2": "The energy to part the interface into two relaxed slabs, with the film still strained.", "shortest_distance_across_A": "The shortest distance between an atom of the substrate and one of the film.", "contact_potential_eV": "The film's work function less the substrate's, on the bare faces that join."}, "search": ["the learned potential PET-MAD, with D3's dispersion, relaxed 32 placings of 2 pairs of endings, and has a work of separation of 1.26 J/m² for this one", "TiSe₂ ends, before relaxing and in one cell of its face, in Se, Ti at 1.5 Å", "NbGa₃ ends, before relaxing and in one cell of its face, in Ga, Nb at 0.9 Å, Ga at 1.7 Å, Ga at 2.6 Å"], "other_endings": ["in the same DFT with NbGa₃ ending in Ga, Ga at 0.9 Å, Nb at 1.7 Å, Ga at 2.6 Å, which ranks 0.16 J/m² behind: contact potential −1.25 eV and work of separation 0.82 J/m², with a bare work function of 4.26 eV for NbGa₃ and Ga–Se nearest across (its joined cell's furthest atom, of Ga, moved 0.44 Å)"], "bonding": "shortest distance across 2.40 Å (Ga–Se, the film's atom first); contacts within 1.17 times their covalent radii and 0.7 Å of both atoms' shortest: Ga–Se 8.0 per nm² at 2.40–2.82 Å, Nb–Se 5.7 per nm² at 2.83–3.15 Å", "structure": {"cell_A": [[7.092, 0.0, 0.0], [0.0, 12.284, 0.0], [0.0, 0.0, 38.4]], "symbols": "Se Ti Se Se Ti Se Se Ti Se Se Ti Se Se Ti Se Se Ti Se Se Ti Se Se Ti Se Se Ti Se Se Ti Se Se Ti Se Se Ti Se Se Ti Se Se Ti Se Se Ti Se Se Ti Se Ga Ga Nb Ga Ga Ga Nb Ga Ga Ga Nb Ga Ga Ga Nb Ga Ga Ga Nb Ga Ga Ga Nb Ga Ga Ga Nb Ga Ga Ga Nb Ga Ga Ga Nb Ga Ga Ga Nb Ga Ga Ga Nb Ga Ga Ga Nb Ga Ga Ga Nb Ga Ga Ga Nb Ga Ga Ga Nb Ga Ga Ga Nb Ga Ga Ga Nb Ga Ga Ga Nb Ga Ga Ga Nb Ga Ga Ga Nb Ga", "substrate_atoms": 48, "positions_from_the_learned_potential_A": [[1.77, 1.02, 7.25], [7.08, 12.27, 8.77], [7.09, 2.05, 10.29], [1.71, 1.05, 13.14], [7.06, 0.04, 14.63], [6.96, 2.07, 16.33], [5.32, 1.02, 7.25], [3.54, 12.27, 8.77], [3.54, 2.05, 10.29], [5.27, 1.01, 13.13], [3.43, 12.26, 14.59], [3.56, 2.01, 16.04], [3.54, 4.09, 7.25], [1.76, 3.06, 8.77], [1.77, 5.12, 10.29], [3.52, 4.15, 13.19], [1.71, 3.09, 14.69], [1.96, 5.02, 16.39], [1.77, 7.17, 7.25], [7.08, 6.13, 8.77], [7.09, 8.19, 10.29], [1.84, 7.21, 13.31], [0.11, 6.13, 14.74], [7.08, 8.08, 16.46], [7.09, 4.09, 7.25], [5.31, 3.06, 8.77], [5.32, 5.12, 10.29], [0.04, 4.14, 13.16], [5.35, 3.09, 14.56], [5.41, 5.07, 16.2], [5.32, 7.17, 7.25], [3.54, 6.13, 8.77], [3.54, 8.19, 10.29], [5.4, 7.14, 13.24], [3.63, 6.14, 14.72], [3.6, 8.34, 16.41], [3.54, 10.24, 7.25], [1.76, 9.2, 8.77], [1.77, 11.26, 10.29], [3.53, 10.15, 13.26], [1.73, 9.24, 14.82], [1.68, 11.42, 16.37], [7.09, 10.24, 7.25], [5.31, 9.2, 8.77], [5.32, 11.26, 10.29], [0.03, 10.21, 13.26], [5.38, 9.14, 14.72], [5.23, 11.26, 16.09], [4.95, 1.43, 31.15], [5.33, 11.2, 30.5], [2.82, 10.95, 29.52], [4.47, 0.79, 28.6], [4.71, 10.31, 27.8], [6.35, 0.18, 26.89], [3.75, 12.12, 26.02], [5.4, 1.97, 25.15], [5.62, 11.48, 24.27], [3.02, 11.18, 23.4], [4.68, 1.01, 22.53], [4.93, 10.5, 21.66], [6.62, 0.39, 20.83], [3.97, 12.23, 19.78], [1.39, 11.91, 19.08], [5.94, 11.74, 18.33], [0.69, 11.26, 31.15], [1.08, 8.75, 30.5], [5.66, 8.49, 29.52], [0.21, 10.61, 28.6], [0.45, 7.85, 27.8], [2.1, 10.0, 26.89], [6.59, 9.67, 26.02], [1.15, 11.79, 25.15], [1.37, 9.02, 24.27], [5.86, 8.71, 23.39], [0.42, 10.84, 22.54], [0.66, 8.06, 21.62], [2.34, 10.2, 20.84], [6.71, 9.85, 19.85], [4.16, 9.44, 19.07], [1.57, 9.23, 18.35], [6.37, 6.35, 31.15], [6.75, 3.83, 30.5], [4.24, 3.58, 29.52], [5.89, 5.7, 28.6], [6.12, 2.94, 27.8], [0.68, 5.09, 26.89], [5.17, 4.75, 26.02], [6.82, 6.88, 25.15], [7.04, 4.11, 24.27], [4.44, 3.79, 23.39], [6.08, 5.92, 22.57], [6.34, 3.12, 21.63], [0.86, 5.31, 20.83], [5.28, 4.91, 19.93], [2.67, 4.67, 19.09], [0.03, 4.43, 18.32], [3.53, 8.8, 31.15], [3.91, 6.29, 30.5], [1.4, 6.04, 29.52], [3.05, 8.16, 28.6], [3.29, 5.4, 27.8], [4.94, 7.55, 26.89], [2.33, 7.21, 26.02], [3.99, 9.34, 25.15], [4.2, 6.57, 24.27], [1.59, 6.26, 23.4], [3.24, 8.39, 22.57], [3.47, 5.6, 21.66], [5.1, 7.71, 20.83], [2.49, 7.35, 19.83], [6.95, 7.13, 19.12], [4.42, 6.62, 18.24], [2.11, 3.89, 31.15], [2.49, 1.38, 30.5], [7.08, 1.12, 29.52], [1.63, 3.24, 28.6], [1.87, 0.48, 27.8], [3.52, 2.63, 26.89], [0.92, 2.3, 26.02], [2.57, 4.42, 25.15], [2.78, 1.65, 24.27], [0.19, 1.34, 23.39], [1.85, 3.46, 22.53], [2.12, 0.67, 21.61], [3.75, 2.83, 20.76], [1.09, 2.49, 19.83], [5.68, 2.12, 19.05], [2.99, 1.83, 18.38]], "relaxed_positions_A": [[1.77, 1.02, 7.25], [7.08, 12.27, 8.77], [7.09, 2.05, 10.29], [1.72, 1.03, 13.14], [7.06, 0.04, 14.64], [6.99, 2.06, 16.28], [5.32, 1.02, 7.25], [3.54, 12.27, 8.77], [3.54, 2.05, 10.29], [5.27, 0.99, 13.15], [3.45, 12.26, 14.61], [3.55, 1.99, 16.07], [3.54, 4.09, 7.25], [1.76, 3.06, 8.77], [1.77, 5.12, 10.29], [3.53, 4.13, 13.2], [1.73, 3.05, 14.69], [1.98, 5.0, 16.39], [1.77, 7.17, 7.25], [7.08, 6.13, 8.77], [7.09, 8.19, 10.29], [1.84, 7.18, 13.37], [0.09, 6.1, 14.8], [7.08, 8.07, 16.5], [7.09, 4.09, 7.25], [5.31, 3.06, 8.77], [5.32, 5.12, 10.29], [0.04, 4.13, 13.19], [5.35, 3.07, 14.59], [5.39, 5.02, 16.26], [5.32, 7.17, 7.25], [3.54, 6.13, 8.77], [3.54, 8.19, 10.29], [5.41, 7.12, 13.29], [3.64, 6.11, 14.73], [3.61, 8.3, 16.46], [3.54, 10.24, 7.25], [1.76, 9.2, 8.77], [1.77, 11.26, 10.29], [3.54, 10.12, 13.3], [1.75, 9.24, 14.87], [1.69, 11.42, 16.37], [7.09, 10.24, 7.25], [5.31, 9.2, 8.77], [5.32, 11.26, 10.29], [0.03, 10.18, 13.31], [5.36, 9.14, 14.79], [5.25, 11.28, 16.14], [4.97, 1.47, 31.23], [5.35, 11.24, 30.57], [2.84, 10.99, 29.6], [4.49, 0.83, 28.68], [4.73, 10.35, 27.88], [6.37, 0.22, 26.97], [3.77, 12.17, 26.1], [5.42, 2.01, 25.22], [5.64, 11.52, 24.34], [3.03, 11.22, 23.46], [4.69, 1.05, 22.6], [4.93, 10.55, 21.72], [6.6, 0.4, 20.86], [3.94, 12.25, 19.82], [1.37, 11.93, 19.13], [5.95, 11.85, 18.37], [0.71, 11.3, 31.23], [1.1, 8.79, 30.57], [5.68, 8.54, 29.6], [0.23, 10.66, 28.68], [0.47, 7.89, 27.88], [2.12, 10.04, 26.97], [6.61, 9.71, 26.1], [1.17, 11.83, 25.22], [1.39, 9.07, 24.34], [5.87, 8.75, 23.46], [0.43, 10.87, 22.61], [0.65, 8.1, 21.7], [2.31, 10.2, 20.87], [6.69, 9.87, 19.89], [4.13, 9.45, 19.13], [1.56, 9.28, 18.4], [6.39, 6.39, 31.23], [6.77, 3.87, 30.57], [4.26, 3.62, 29.6], [5.91, 5.74, 28.68], [6.14, 2.98, 27.88], [0.7, 5.13, 26.97], [5.19, 4.8, 26.1], [6.84, 6.92, 25.22], [7.06, 4.15, 24.34], [4.45, 3.83, 23.46], [6.09, 5.96, 22.62], [6.35, 3.16, 21.72], [0.86, 5.32, 20.88], [5.28, 4.91, 20.0], [2.67, 4.65, 19.17], [0.05, 4.48, 18.39], [3.55, 8.84, 31.23], [3.93, 6.33, 30.57], [1.42, 6.08, 29.6], [3.07, 8.2, 28.68], [3.31, 5.44, 27.88], [4.96, 7.59, 26.97], [2.35, 7.25, 26.1], [4.01, 9.38, 25.22], [4.22, 6.61, 24.34], [1.6, 6.3, 23.47], [3.26, 8.42, 22.63], [3.47, 5.63, 21.73], [5.08, 7.73, 20.86], [2.48, 7.38, 19.91], [6.95, 7.15, 19.19], [4.43, 6.6, 18.34], [2.13, 3.93, 31.23], [2.51, 1.42, 30.57], [7.1, 1.17, 29.6], [1.65, 3.29, 28.68], [1.89, 0.52, 27.88], [3.54, 2.67, 26.97], [0.94, 2.34, 26.1], [2.59, 4.46, 25.22], [2.8, 1.7, 24.34], [0.21, 1.37, 23.46], [1.85, 3.5, 22.61], [2.12, 0.7, 21.67], [3.71, 2.83, 20.82], [1.06, 2.51, 19.9], [5.64, 2.17, 19.13], [2.96, 1.86, 18.42]], "largest_force_eV_per_A": 0.058}, "notes_on_the_results": {"warnings": ["TiSe₂ has few states at its Fermi level, which its faces, strain or doping can therefore move, and it's calculated without spin–orbit coupling."]}, "run_times": ["structure search with the learned potential PET-MAD and D3 (128 atoms): 221 s on 16 vCPUs (AMD EPYC).", "r²SCAN+rVV10 relaxation of a slab in our DFT code, 5 runs (48 to 128 atoms): 65 to 283 s each on 16 vCPUs (AMD EPYC).", "r²SCAN+rVV10 single point of a slab in our DFT code, 2 runs (128 atoms): 336 to 424 s each on 60 vCPUs (AMD EPYC).", "r²SCAN+rVV10 single point of a slab in our DFT code, 3 runs (48 to 80 atoms): 82 to 185 s each on 16 vCPUs (AMD EPYC)."]}